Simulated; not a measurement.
{"formula": "Sb2S3", "space_group": "Pnma", "property": "the optical frequencies, with the atoms that move in each", "method": {"name": "lattice dynamics at Γ, starting from the crystal as relaxed in r²SCANh", "program": "our DFT code", "run_in": "r²SCANh", "as_run": ["Our DFT code calculated the vibrations at Γ by perturbation theory in r²SCANh, for the relaxed crystal. The force constants come from a coarser k-mesh than usual, and are corrected by the change that r²SCAN shows between the two."], "in_general": "The harmonic frequencies at the zone centre of the primitive cell are calculated in the ground state's own method and magnetic order, for a metal or an insulator. They leave out the longitudinal shift, anharmonicity and the rest of the zone, so they can't show that a crystal is stable. Against 15 or more crystals' measurements, r²SCAN's and HSE06's highest frequency was typically 2 or 3% off, more if soft. Our DFT code gives the force constants, or VASP the forces on displaced atoms, from which our own scripts take them. The scripts impose the crystal's symmetry and the acoustic sum rule, and find the modes."}, "notes": ["Our DFT code calculated the vibrations at Γ by perturbation theory in r²SCANh, for the relaxed crystal. The force constants come from a coarser k-mesh than usual, and are corrected by the change that r²SCAN shows between the two."], "structure": {"cell": {"a": 11.82, "b": 3.828, "c": 11.452}, "sites": [["Sb", "4c", 0.036, 0.25, 0.1743], ["Sb", "4c", 0.3583, 0.25, 0.9658], ["S", "4c", 0.0481, 0.25, 0.6193], ["S", "4c", 0.1992, 0.25, 0.3126], ["S", "4c", 0.375, 0.25, 0.5635]], "relaxed_in": "r²SCANh", "starting_structure": "a measured one from the Crystallography Open Database"}, "values": {"lowest_optical_vibration_at_Γ_in_cm⁻¹": 20, "highest_vibration_at_Γ_without_the_longitudinal_shift_in_cm⁻¹": 357}, "notes_on_the_results": {"notes": ["Optical vibrations at Γ in cm⁻¹, each with the element that has the largest share of its kinetic energy: 20 (87% Sb), 27 (68% Sb), 31 (98% Sb), 32 (98% Sb), 37 (89% Sb), 37 (73% Sb), 44 (82% Sb), 45 (83% Sb), 47 (83% Sb), 55 (69% Sb), 58 (87% Sb), 59 (87% Sb), 63 (73% Sb), 68 (80% Sb), 80 (78% Sb), 83 (70% Sb), 92 (65% Sb), 103 (84% Sb), 108 (82% Sb), 109 (73% S), 114 (82% S), 121 (64% S), 125 (70% S), 125 (83% Sb), 127 (74% Sb), 148 (91% S), 151 (85% S), 188 (100% S), 190 (96% S), 190 (98% S), 192 (96% S), 205 (96% S), 206 (95% S), 209 (100% S), 209 (100% S), 215 (85% S), 216 (86% S), 231 (87% S), 232 (88% S), 239 (91% S), 240 (91% S), 248 (80% S), 249 (80% S), 257 (85% S), 259 (85% S), 281 (86% S), 284 (86% S), 301 (82% S), 314 (80% S), 318 (88% S), 319 (85% S), 325 (89% S), 327 (83% S), 328 (86% S), 329 (85% S), 348 (79% S), 357 (79% S). In a polar crystal these are the transverse frequencies.", "Each element's frequency in cm⁻¹, if one of its atoms moved in every primitive cell, all in step, with the other atoms held, as a root mean square over sites and directions: Sb 128 and S 231. That leaves out the forces between an atom and its own copies, the nearest 3.8 Å away, so an atom that moved alone could be far faster. The root mean square of all the frequencies at Γ, with the three acoustic ones as zero, is 197 cm⁻¹."]}, "run_times": {"this_calculation": ["Our DFT code, r²SCANh DFPT Γ-point phonons with their ground state (20 atoms, 6 k-points): 16 min on 16 vCPUs (Intel Xeon).", "Our DFT code, r²SCAN DFPT Γ-point phonons with their ground state, 2 runs (20 atoms): 4.5 min (6 k-points) and 24 min (32 k-points) on 16 vCPUs (Intel Xeon).", "Together these used 12 vCPU-hours."]}}